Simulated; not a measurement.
{"property": "binding energies and charge levels of a defect pair", "host": "monoclinic HfO₂", "formula": "HfO2", "space_group": "P2_1/c", "defect": "Zr on a site of Hf next to an interstitial F", "symbol": "Zr_Hf–F_i", "method": "The defects' values and the gaps are calculated by DFT, and not measured. The main ones are the hybrid HSE06's, with PBE0's and r²SCAN's beside them where those were obtained. The program is the DFT code, a plane-wave PAW code, at 420 eV, with one mean-value k-point in each supercell. In every functional the cell is held at r²SCAN's lattice, and the host's sites and the distances between them are r²SCAN's. At each charge r²SCAN relaxed many starts in the small cell (sites, bonds made or broken, spins and random moves), and the best of those in the main cell. HSE06 then relaxed the best few at the charges that might be stable, with further starts where a carrier might settle on one atom. PBE0, whose gap is wider, relaxed HSE06's lowest states again. Charged cells have Kumagai and Oba's correction (Phys. Rev. B 89, 195205), by our own code, with the static permittivity. Band edges are the perfect crystal's in the same functional, a hybrid's from a coarse mesh plus r²SCAN's change to a fine one, and they aren't shifted to the measured gap. As a check of the size, r²SCAN's lowest structures were relaxed again in the large cell. There is no spin–orbit coupling, dispersion term or vibrational energy. Each run's spin is collinear and fixed. Open shells with no net spin were tried only on dangling bonds in a covalent crystal, or where some moments had turned over by themselves. Holes on separate anions were mostly tried only with parallel spins, so their net spin is undecided.", "known_error": "Against 60 measured levels of pairs, most of them in Si and none a deep one in an oxide, this method's HSE06 missed by 0.09 eV on average and by at most 0.42, so close levels or spins may be in the wrong order, and 14 of the 60 came out metastable or at or beyond a band's edge. Against 18 measured binding energies HSE06 missed by 0.21 eV on average and by at most 0.74, nearly always binding too strongly. Other functionals' values weren't checked against measurements. Levels in wide-gap oxides and nitrides are probably less sure, since they move with the share of exact exchange. The large cell moved about 95% of r²SCAN's levels and bindings by 0.09 eV or less, though it tends to move a layered host's further. Searching 61 defects again, with three times the random moves, found a lower state in HSE06 for 5 of them, by 0.2 to 0.5 eV, and at 7 of 183 stable charges.", "definitions": "The two parts are nearest neighbours of their kinds of site, and an interstitial lies beside its partner or on an atom beside it. A binding energy is the separate parts' energy less the pair's, so it's positive where they attract. At a fixed charge the parts share it in the cheapest way that their counted states allow, which may leave a hole (h⁺) or an electron (e⁻) to the crystal. At a given Fermi level each has its own stable charge, and electrons come and go at that level. A neutral defect is the lowest of its neutral state and its charged ones with their carriers given to the crystal, at the band's edge or self-trapped. Each charge has the lowest sites, shape and spin that were found for it, so a level may join states on unlike sites. Levels are thermodynamic. Stable charges, structures and unlabelled values are HSE06's. A level at or just beyond an edge is of a localised state, and may lie inside the real gap, above all where HSE06's is too narrow. Another functional's values are for the same charges, from its own valence band, and may lie outside its own gap. They're left out where no such state was obtained in it, or its lowest isn't counted. A state isn't counted if a carrier has over 30% of its weight spread on the far half of the atoms, so shallow, hydrogen-like levels are missing, and such a donor or acceptor shows as charged across the gap. Nor is one in which the host breaks down at an extreme charge, by joining its anions with more holes than the parts bring or by further atoms leaving their sites, though most that have a milder charge's shape do count, as do most pairs with v_O at +2. Such states weren't searched in full. A state's energy is its cell's less the perfect cell's, with its electrons exchanged at the valence band's top and no reservoir for its atoms. Its nearest atoms are in Å from its middle. An atom's moment is the spin in its share of the cell, which can be a neighbour's dangling bond's. A small v is a vacancy.", "notes_with_values_in_HSE06_unless_they_name_another_method": ["Some of these results are doubtful; see the notes after them."], "band_gap_eV": {"HSE06": 5.69, "PBE0": 6.45, "r2SCAN": 4.59}, "binding_energies": {"at_fixed_charge": [{"reaction": "Zr_Hf(0) + F_i(+1) → Zr_Hf–F_i(+1)", "binding_eV": {"HSE06": 0.03, "PBE0": 0.03, "r2SCAN": 0.04, "r2SCAN_in_the_large_cell": 0.03}}, {"reaction": "Zr_Hf(0) + F_i(0) → Zr_Hf–F_i(0)", "binding_eV": {"HSE06": 0.05, "PBE0": 0.05, "r2SCAN": 0.07, "r2SCAN_in_the_large_cell": 0.07}}, {"reaction": "Zr_Hf(0) + F_i(-1) → Zr_Hf–F_i(-1)", "binding_eV": {"HSE06": 0.06, "PBE0": 0.06, "r2SCAN": 0.08, "r2SCAN_in_the_large_cell": 0.08}}], "by_fermi_level_in_HSE06": [{"fermi_level": "the host's own trapped hole's", "reaction": "Zr_Hf(0) + F_i(+1) → Zr_Hf–F_i(+1)", "binding_eV": {"HSE06": 0.03}}, {"fermi_level": "mid-gap", "reaction": "Zr_Hf(0) + F_i(-1) → Zr_Hf–F_i(-1)", "binding_eV": {"HSE06": 0.06}}, {"fermi_level": "the conduction band's bottom", "reaction": "Zr_Hf(-1) + F_i(-1) → Zr_Hf–F_i(-1) + e⁻", "binding_eV": {"HSE06": -0.05}}], "between_neutral_defects_in_HSE06": {"binding_eV": {"HSE06": 0.05}, "with_their_carriers_in_the_crystal": []}}, "stable_charges_in_HSE06": [1, 0, -1], "charge_transition_levels": [{"transition": "(+1/0)", "above_valence_band_eV": {"HSE06": 0.5, "PBE0": 0.88, "r2SCAN": -0.1, "r2SCAN_in_the_large_cell": -0.1}, "below_conduction_band_in_HSE06_eV": 5.19}, {"transition": "(0/-1)", "above_valence_band_eV": {"HSE06": 1.27, "PBE0": 1.65, "r2SCAN": 0.6, "r2SCAN_in_the_large_cell": 0.61}, "below_conduction_band_in_HSE06_eV": 4.42}], "parts_alone": {"Zr_Hf": {"stable_charges_in_HSE06": [0, -1], "charge_transition_levels": [{"transition": "(0/-1)", "above_valence_band_eV": {"HSE06": 5.58, "PBE0": 5.99, "r2SCAN": 4.71}, "below_conduction_band_in_HSE06_eV": 0.11}]}, "F_i": {"stable_charges_in_HSE06": [1, 0, -1], "charge_transition_levels": [{"transition": "(+1/0)", "above_valence_band_eV": {"HSE06": 0.52, "PBE0": 0.9, "r2SCAN": -0.06, "r2SCAN_in_the_large_cell": -0.06}, "below_conduction_band_in_HSE06_eV": 5.17}, {"transition": "(0/-1)", "above_valence_band_eV": {"HSE06": 1.28, "PBE0": 1.66, "r2SCAN": 0.61, "r2SCAN_in_the_large_cell": 0.62}, "below_conduction_band_in_HSE06_eV": 4.41}]}}, "states": [{"method": "HSE06", "charge": 1, "stable_for_fermi_levels_eV": [0.0, 0.5], "net_spin_μB": 2, "structure": "One Zr lies on a 7-fold site of Hf, with 7 O at 2.05 to 2.30 Å and 1 F at 2.26 Å. One F lies between the sites, with 6 O at 2.11 to 2.66 Å, 1 Zr at 2.26 Å and 2 Hf at 2.26 to 2.54 Å. Those two atoms are 2.26 Å apart. Its largest moments, in μB, are 0.78 on O, 0.70 on O, 0.22 on O and 0.18 on F.", "energy_eV": {"HSE06": 10730.229}, "of_which_Kumagai_Oba_correction_eV": 0.075, "nearest_atoms": ["Zr -0.41 0.98 -0.37", "F 0.41 -0.98 0.37", "O 1.33 2.00 -0.04", "O -1.05 2.37 -1.79", "O 0.23 0.56 1.79", "O 1.06 -0.21 -1.53", "O -1.47 2.46 0.80", "O -1.96 -0.19 0.61", "O -1.47 -0.16 -2.00", "Hf -0.83 -1.32 2.23", "O 1.38 -3.25 -0.15", "Hf 2.52 -1.70 -0.84", "O 0.91 -2.35 2.52", "O -1.51 -2.76 0.82", "O 3.14 -0.20 0.57", "O 1.27 0.18 -3.73"]}, {"method": "HSE06", "charge": 0, "stable_for_fermi_levels_eV": [0.5, 1.27], "net_spin_μB": 1, "structure": "One O lies between the sites, with 5 O at 2.07 to 2.65 Å, 2 Hf at 2.17 to 2.20 Å, 1 F at 2.29 Å and 1 Zr at 2.37 Å. One F lies 0.84 Å from a 3-fold site of O, with 2 Hf at 2.18 to 2.26 Å, 1 Zr at 2.28 Å and 6 O at 2.29 to 2.58 Å. One Zr lies on a 7-fold site of Hf, with 7 O at 2.03 to 2.37 Å and 1 F at 2.28 Å. Its largest moments, in μB, are 0.62 on O and 0.36 on O.", "energy_eV": {"HSE06": 10730.726}, "of_which_Kumagai_Oba_correction_eV": 0, "nearest_atoms": ["O -0.90 0.12 1.01", "F -0.21 -0.89 -0.93", "Zr 1.11 0.76 -0.08", "O 0.06 2.40 0.51", "O -1.09 -1.41 2.39", "O 0.37 1.40 -1.97", "O 1.83 -0.73 1.25", "Hf -2.08 0.39 2.82", "Hf -1.71 -1.81 0.36", "O 2.70 1.88 -1.11", "O 2.29 1.80 1.48", "Hf -1.31 0.36 -2.47", "O 2.30 -0.76 -1.38", "O -0.05 -1.04 -3.26", "O -2.73 -0.72 -1.34", "O 0.00 -2.92 0.63", "O -3.35 -0.71 1.25", "O -0.42 1.51 3.21", "O -2.84 1.88 1.46", "Hf 1.59 -2.20 -2.80"], "next_state_found": {"method": "HSE06", "higher_by_eV": {"HSE06": 0.03}, "net_spin_μB": 1, "structure": "One O lies between the sites, with 5 O at 2.07 to 2.66 Å, 3 Hf at 2.19 to 2.36 Å and 1 F at 2.29 Å. One F lies 0.87 Å from a 3-fold site of O, with 2 Hf at 2.19 to 2.27 Å, 1 Zr at 2.29 Å and 6 O at 2.29 to 2.59 Å. One Zr lies on a 7-fold site of Hf, with 6 O at 2.04 to 2.28 Å and 1 F at 2.29 Å. Its largest moments, in μB, are 0.63 on O and 0.35 on O."}}, {"method": "HSE06", "charge": -1, "stable_for_fermi_levels_eV": [1.27, 5.69], "net_spin_μB": 0, "structure": "One Zr lies on a 7-fold site of Hf, with 7 O at 2.06 to 2.35 Å and 1 F at 2.43 Å. One F lies between the sites, with 2 Hf at 2.15 to 2.29 Å, 6 O at 2.25 to 2.58 Å and 1 Zr at 2.43 Å. Those two atoms are 2.43 Å apart.", "energy_eV": {"HSE06": 10731.993}, "of_which_Kumagai_Oba_correction_eV": 0.088, "nearest_atoms": ["Zr -1.07 -0.17 0.55", "F 1.07 0.17 -0.55", "O -0.14 -1.89 -0.10", "O 0.25 1.29 1.23", "O -0.40 -0.89 2.42", "Hf 2.07 0.21 -2.45", "O -1.81 1.28 -0.87", "O -2.72 -1.31 1.51", "Hf 1.62 2.31 0.07", "O -2.34 1.34 1.77", "O 1.07 1.98 -2.01", "O -2.33 -1.25 -1.11", "O 2.86 -1.32 -1.11", "O 3.31 1.27 -0.87", "O 0.38 -0.90 -2.80", "O 2.32 -1.33 1.51"], "next_state_found": {"method": "HSE06", "higher_by_eV": {"HSE06": 0.02}, "net_spin_μB": 0, "structure": "One F lies between the sites, with 2 Hf at 2.14 to 2.46 Å, 6 O at 2.26 to 2.58 Å and 1 Zr at 2.29 Å. One Zr lies on a 7-fold site of Hf, with 7 O at 2.05 to 2.34 Å and 1 F at 2.29 Å. Those two atoms are 2.29 Å apart."}}], "search": {"charges_tried": [-5, -4, -3, -2, -1, 0, 1, 2], "r2SCAN_relaxations_in_the_small_cell": 522, "r2SCAN_relaxations_in_the_main_cell": 58, "HSE06_relaxations": 36}, "host_crystal": {"lattice": "relaxed in r²SCAN", "primitive_cell_Å": ["5.1140 0.0000 -0.0063", "0.0000 5.1815 0.0000", "-0.8642 0.0000 5.2243"], "atoms_Å": ["Hf 0.8923 0.2168 1.5230", "Hf 3.3574 4.9648 3.6950", "Hf 3.7896 2.8075 1.0828", "Hf 0.4602 2.3740 4.1351", "O -0.1845 3.8465 2.7241", "O 4.4343 1.3350 2.4938", "O 4.0022 1.2557 5.1060", "O 0.2476 3.9258 0.1120", "O 1.6318 0.8613 3.4243", "O 2.6180 4.3202 1.7937", "O 2.1859 3.4521 4.4058", "O 2.0639 1.7294 0.8121"], "static_permittivity_in_r2SCAN_xx_yy_zz": [19.8, 18.3, 15.0], "supercells": {"small": {"atoms": 96, "nearest_image_Å": 10.6}, "main": {"atoms": 144, "nearest_image_Å": 12.4, "matrix": [[-1, 2, -1], [1, 2, 1], [2, -1, -1]], "k_point": [0.23, -0.23, -0.208]}, "large": {"atoms": 288, "nearest_image_Å": 15.9}}}, "notes_on_the_results": {"notes_with_values_in_HSE06_unless_they_name_another_method": ["Zr_Hf–F_i(+1) is metastable: in r²SCAN the same atoms are 1.44 eV lower as another defect, which isn't counted and wasn't itself searched. There: One Zr lies on a 7-fold site of Hf, with 6 O at 2.04 to 2.23 Å and 1 F at 2.21 Å. One F lies on a 3-fold site of O, with 2 Hf at 2.15 to 2.26 Å, 1 Zr at 2.21 Å and 6 O at 2.34 to 2.79 Å. One O lies 0.81 Å from a 3-fold site of O, with 1 O at 1.47 Å and 3 Hf at 2.15 to 2.40 Å.", "Zr_Hf–F_i(+1) is metastable: in HSE06 the same atoms are 0.34 eV lower as another defect, which isn't counted and wasn't itself searched. There: One O lies between the sites, with 3 O at 2.05 to 2.28 Å, 2 Hf at 2.27 to 2.75 Å, 1 Zr at 2.28 Å and 1 F at 2.36 Å. One F lies on a 3-fold site of O, with 2 Hf at 2.17 to 2.25 Å, 1 Zr at 2.18 Å and 5 O at 2.36 to 2.66 Å. One Zr lies on a 7-fold site of Hf, with 7 O at 2.11 to 2.28 Å and 1 F at 2.18 Å. Its largest moments, in μB, are 1.19 on O, 0.42 on O, 0.27 on O and 0.12 on O.", "Zr_Hf–F_i(0) has more of the host's atoms off their sites than at -1, so its further carriers may be held by the rearranged host as much as by the defect.", "As the cell gives it, Zr_Hf–F_i would also take the charge -2 within 0.3 eV of the conduction band. That isn't counted, as those electrons may be the host's own, and so may those of any level as near to that band.", "In r²SCAN, at some Fermi levels, the atoms of Zr_Hf–F_i are lower as another defect of charge +1, which isn't counted. There: One Zr lies on a 7-fold site of Hf, with 6 O at 2.04 to 2.23 Å and 1 F at 2.21 Å. One F lies on a 3-fold site of O, with 2 Hf at 2.15 to 2.26 Å, 1 Zr at 2.21 Å and 6 O at 2.34 to 2.79 Å. One O lies 0.81 Å from a 3-fold site of O, with 1 O at 1.47 Å and 3 Hf at 2.15 to 2.40 Å.", "F_i(+1) is metastable: in r²SCAN the same atoms are 1.47 eV lower as another defect, which isn't counted and wasn't itself searched. There: One F lies on a 3-fold site of O, with 3 Hf at 2.15 to 2.26 Å and 5 O at 2.34 to 2.71 Å. One O lies 0.82 Å from a 3-fold site of O, with 1 O at 1.47 Å and 3 Hf at 2.15 to 2.41 Å. Those two atoms are 2.34 Å apart.", "F_i(+1) is metastable: in HSE06 the same atoms are 0.35 eV lower as another defect, which isn't counted and wasn't itself searched. There: One O lies between the sites, with 3 O at 2.05 to 2.28 Å, 3 Hf at 2.27 to 2.74 Å and 1 F at 2.35 Å. One F lies on a 3-fold site of O, with 3 Hf at 2.17 to 2.25 Å and 5 O at 2.35 to 2.66 Å. Those two atoms are 2.35 Å apart. Its largest moments, in μB, are 1.19 on O, 0.42 on O, 0.28 on O and 0.12 on O.", "F_i(0) has more of the host's atoms off their sites than at -1, so its further carriers may be held by the rearranged host as much as by the defect.", "In r²SCAN, at some Fermi levels, the atoms of F_i are lower as another defect of charge +2, which isn't counted. There: One O lies between the sites, with 1 O at 1.40 Å and 3 Hf at 2.16 to 2.76 Å. One F lies on a 3-fold site of O, with 3 Hf at 2.16 to 2.29 Å and 6 O at 2.48 to 2.76 Å. Those two atoms are 4.08 Å apart. Its largest moments, in μB, are 0.46 on O, 0.24 on O, 0.13 on O and 0.12 on O.", "In HSE06 the host traps a hole by itself, 0.10 eV from the band's edge, so a further one that a defect holds no more than 0.05 eV deeper isn't counted."]}, "run_times": ["search of many r²SCAN relaxations, four at a time, in the small cell, 11 runs (96 to 97 atoms): 1,734 to 7,750 s each on 16 vCPUs (AMD EPYC).", "r²SCAN relaxation, in the main cell, 59 runs: 59 to 533 s each on 8 vCPUs (AMD EPYC, Intel Xeon).", "HSE06 band edges, in the primitive cell (12 atoms): 17 s on 32 vCPUs (AMD EPYC).", "r²SCAN band edges, in the primitive cell, 2 runs (12 atoms): 8 to 42 s each on 32 vCPUs (AMD EPYC).", "HSE06 relaxation, in the main cell, 37 runs: 7 to 28 s each on one H100.", "r²SCAN relaxation, in the large cell: 94 s on 32 vCPUs (AMD EPYC).", "r²SCAN relaxation, in the large cell, 4 runs: 7 to 14 s each on one H100.", "PBE0 relaxation, in the main cell, 6 runs: 6 to 16 s each on one H100.", "PBE0 band edges, in the primitive cell (12 atoms): 15 s on 32 vCPUs (AMD EPYC)."]}